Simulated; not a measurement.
{"formula": "La2MnIr3", "space_group": "R-3m", "property": "surface energy and work function", "of": {"face": "(1 0 -1 1)", "termination": "half a plane of Ir, with La at 0.58 Å beneath it as cut"}, "method": {"name": "r²SCAN on a slab", "program": "dft", "known_error": "In our r²SCAN tests on four faces of Fe and Ni, work functions were 0.25 to 1.0 eV too low, and Fe's mean surface energy matched measurement; other magnets' are untested."}, "notes": ["The slab was started in the crystal's magnetic order, and no other was tried at the face.", "The surface stress is rough: in our test on one face of a metal, it went from 0.8 to 1.9 N/m with the mesh and the thickness.", "The moments are sizes, for each element's outermost atoms, however deep those lie. Each is within a sphere whose radius is about 0.4 of its atom's shortest bond, so a change in that bond at the face changes the value by that alone.", "The cut leaves half of one plane on each side, and a face that ends in a whole plane can have very different values.", "The cut breaks 27.9 La–Ir (3.03 to 3.24 Å), 11.9 La–La (3.15 to 3.41 Å), 8.0 Ir–Ir (2.83 Å), 8.0 La–Mn (3.30 Å) and 4.0 Mn–Ir (2.64 Å) bonds per nm², for the two new faces together.", "The slab is bare and stoichiometric. A learned potential (PET-OMat) chose its cut and starting positions, from which r²SCAN relaxed it. A reconstruction may have been missed, and no other thickness was tried.", "The values leave out spin–orbit coupling.", "The remaining notes are on the crystal's structure and ground state.", "r²SCAN can give a metal moments that are too large, or that the real one lacks, and can choose the wrong order."], "caution": "The crystal's structure or ground state is in some doubt; see the notes after the results.", "values": {"surface_energy_J_per_m2": 1.45, "work_function_eV": 2.89, "tensile_surface_stress_averaged_over_directions_N_per_m": 2.7, "outer_atoms_move_out_from_slab_middle_A": {"Ir": -0.22}, "moment_within_spheres_of_topmost_atoms_μB": {"Mn": {"least": 3.57, "greatest": 3.92}}, "their_moment_within_spheres_in_the_crystal_μB": {"Mn": 3.61}}, "structure": {"cell": {"a": 5.659, "c": 12.402}, "sites": [["La", "6c", 0, 0, 0.3731], ["Mn", "3a", 0, 0, 0], ["Ir", "9d", 0.5, 0, 0.5]], "relaxed_in": "r²SCAN", "starting_structure": "a guess, made by putting other elements into another crystal's structure, and relaxing or resizing it with learned potentials", "slab": {"atoms": 72, "thickness_A": 13.7, "surface_cell": {"a": 8.87, "b": 11.33, "gamma": 90.0}}}, "ground_state": {"method": "r²SCAN", "program": "dft", "energy_above_hull_meV_per_atom": 0, "magnetic_order": "antiferromagnetic"}, "notes_on_the_results": {"notes": ["Another cut of this face gives 1.52 J/m², as the mean of its two sides.", "The remaining notes are on the crystal's structure and ground state.", "In its magnetic order, a distortion strains the crystal by up to 0.3%, which is averaged out in the structure that is given."]}, "run_times": {"this_property": ["The learned potential PET-OMat, first guess at the structure, which DFT may not use (12 atoms): 10 s on 4 vCPUs (AMD EPYC).", "The learned potential PET-OMat, screening and relaxations of candidate slabs, 4 runs (at most 96 atoms): from 63 s (1 face) to 2.4 min (12 faces) on 16 vCPUs, summing to 6.0 min.", "r²SCAN relaxation in a fixed cell, 5 runs (spin-polarised, cell with vacuum): from 3.6 min (24 atoms, 49 k-points, 8 steps) to 6.4 min (36 atoms, 28 k-points, 10 steps) on 16 vCPUs, summing to 24 min.", "r²SCAN relaxation in a fixed cell (72 atoms, 20 k-points, spin-polarised, cell with vacuum, 7 steps): 9.3 min on 32 vCPUs (Intel Xeon).", "r²SCAN single point, 11 runs (spin-polarised): from 72 s (12 atoms, 960 k-points) to 10 min (72 atoms, 35 k-points, cell with vacuum) on 16 vCPUs, summing to 32 min.", "Together these used 22 vCPU-hours.", "These runs were for 6 cuts of its faces together."]}}